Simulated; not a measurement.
{"conductor": "IrAl (CsCl type)", "space_group": "Pm-3m (221)", "shape": "a free-standing (110) film", "atoms_in_the_bare_cut's_repeat": "Al3Ir3", "cover_on_the_upper_face": "Cl", "nominal_thickness_nm_at_r²SCAN's_lattice": 0.64, "series": ["The (110) films of IrAl (CsCl type), with Cl on the upper face", "Covers on the 0.64 nm (110) film of IrAl (CsCl type)"], "about": "The ballistic conductance counts the channels that are open along the current, with the atoms at rest. It's the most that this perfect periodic structure could pass, with ideal contacts, and isn't a resistivity: a real line conducts far less once it's longer than a mean free path, and roughness can scatter its surface's states most.", "method": "Plane-wave PAW DFT in VASP, in r²SCAN, PBEsol, RPBE and PBEsol+SOC, at 450 eV, with the datasets Al, Cl and Ir, about 13 Å of vacuum and no dipole correction. The structure is r²SCAN's, and in PBEsol and RPBE it's scaled evenly to that method's own bulk volume, without being relaxed again. PBEsol+SOC adds spin–orbit coupling to PBEsol's converged potential, without further self-consistency. The self-consistent run, which gives the work function, has a Gaussian smearing of 0.06 eV, and k-points that span 60 Å or more. In its fixed potential we took the bands and their slopes at 1860 k-points in r²SCAN, on a mesh that is 4 times as fine near the Fermi level. Our own script then continued each level linearly across its cell of that mesh, found the chemical potential at 300 K, and averaged the number of open channels over the electrons' energies. The bulk's values are calculated likewise, along the same direction. The nominal thickness is that of a layer that holds the conductor's atoms at the bulk's mean volume for an atom. The adsorption energy is over the bare film and half of a molecule of Cl2, at 0 K and with no zero-point energy, so a negative one binds. 1 fΩ m² is 10⁻¹⁵ Ω m², and one quantum is 77.5 µS.", "structure_found_by": "It's a flat cut through the crystal. It keeps r²SCAN's bulk lattice along its plane, in the shortest repeat. PBEsol relaxed all its atoms, both as cut and from a shaken start with no symmetry. The shaken one ended no lower, to within 4 meV, so r²SCAN then relaxed the other. Longer repeats and other packings weren't searched, so it needn't be the lowest form, and a real film might reconstruct or break up. One Cl atom in each repeat was then set on the upper face at 6 places in turn, and the whole film was shaken and relaxed in PBEsol. Those ended up to 0.00 eV apart, and r²SCAN relaxed the lowest, in any symmetry that it nearly had and that cost it no energy. Other coverages, other orders and starts beneath the face weren't tried. The cover has one atom in each repeat of the bare film, or 7.9 per nm². It's perfectly ordered, so it changes the bands but scatters nothing. Its atoms lie 3.0 Å apart, in rows that are 4.2 Å apart and run at 0° to [001] and 90° to [1-10]. r²SCAN's relaxation has 0.1 eV of smearing, and k-points that span 40 Å or more. With those it also tried a start with parallel moments and one with mixed signs. No moment of 0.1 μB stayed that lowers the cell by 3 meV, so the final runs start with no spin.", "tests": "Our sums gave free electrons' exact conductance within 1% in one, two and three dimensions, but they can miscount at a node or a small gap, usually upwards, unless the mesh there is very fine. Several metals' bulk conductances are within about 1% of those that a second code, our DFT code, gave by another method, and CoSi's and CuAl2's within 3%. A finer mesh moved most tested bulks' by at most about 1%. In seven films, of Cu, Ru, Mo, NiAl, MoP, CoSi and NbAs, a cutoff of 600 eV, 5 Å more vacuum, denser k-points or a finer mesh for the bands moved r²SCAN's conductance by at most 1.1%, its excess energy by 0.4% and its work function by 0.03 eV (0.7%). ", "lab_check": "The conductance hasn't been checked against measurements. The work functions missed our check, on 24 clean faces of ten elements, in films of 1.5 nm or more, against Derry, Kern and Worth's recommended values (as arXiv:1902.07811 quotes them). On average r²SCAN's were 0.28 eV (5.9%) off, PBEsol's 0.20 eV (4.2%) and RPBE's 0.41 eV (8.7%), mostly too low, where our mark was 5%. Their changes between faces were 38 to 43% off, against a mark of 35%, though about 89% had the right sign.", "results": {"r²SCAN": {"ballistic_conductance_along": {"[001]": {"in_quanta_of_2e2_over_h_per_nm_of_width": 7.03, "per_area_of_the_cross_section_per_fOhm_m2": 0.858, "the_bulk's_per_fOhm_m2": 0.322, "over_the_bulk's": 2.66, "over_the_bare_film's": 0.802, "quanta_with_the_chemical_potential_shifted_by_eV": {"-0.2": 7.43, "-0.1": 7.69, "+0.1": 6.46, "+0.2": 6.22}, "conductivity_over_the_bulk's_if_all_states_had_one_lifetime": 2.34}, "[1-10]": {"in_quanta_of_2e2_over_h_per_nm_of_width": 3.58, "per_area_of_the_cross_section_per_fOhm_m2": 0.437, "the_bulk's_per_fOhm_m2": 0.306, "over_the_bulk's": 1.43, "over_the_bare_film's": 0.515, "quanta_with_the_chemical_potential_shifted_by_eV": {"-0.2": 3.77, "-0.1": 3.86, "+0.1": 3.14, "+0.2": 2.95}, "conductivity_over_the_bulk's_if_all_states_had_one_lifetime": 0.655}}, "density_of_states_at_the_chemical_potential_per_eV_and_atom_of_the_conductor": 0.478, "the_bulk's_density_of_states": 0.181, "mean_of_the_two_faces'_work_functions_eV": 5.2, "adsorption_energy_eV_per_atom": -1.77}, "PBEsol": {"lengths_scaled_by": 0.9989, "ballistic_conductance_along": {"[001]": {"in_quanta_of_2e2_over_h_per_nm_of_width": 7.11, "per_area_of_the_cross_section_per_fOhm_m2": 0.869, "the_bulk's_per_fOhm_m2": 0.343, "over_the_bulk's": 2.54, "over_the_bare_film's": 0.802, "quanta_with_the_chemical_potential_shifted_by_eV": {"-0.2": 7.88, "-0.1": 7.82, "+0.1": 6.52, "+0.2": 6.26}, "conductivity_over_the_bulk's_if_all_states_had_one_lifetime": 2.16}, "[1-10]": {"in_quanta_of_2e2_over_h_per_nm_of_width": 3.41, "per_area_of_the_cross_section_per_fOhm_m2": 0.417, "the_bulk's_per_fOhm_m2": 0.321, "over_the_bulk's": 1.3, "over_the_bare_film's": 0.485, "quanta_with_the_chemical_potential_shifted_by_eV": {"-0.2": 3.71, "-0.1": 3.59, "+0.1": 3.1, "+0.2": 2.93}, "conductivity_over_the_bulk's_if_all_states_had_one_lifetime": 0.548}}, "density_of_states_at_the_chemical_potential_per_eV_and_atom_of_the_conductor": 0.503, "the_bulk's_density_of_states": 0.194, "mean_of_the_two_faces'_work_functions_eV": 5.17, "adsorption_energy_eV_per_atom": -1.78}, "RPBE": {"lengths_scaled_by": 1.0122, "ballistic_conductance_along": {"[001]": {"in_quanta_of_2e2_over_h_per_nm_of_width": 6.95, "per_area_of_the_cross_section_per_fOhm_m2": 0.838, "the_bulk's_per_fOhm_m2": 0.345, "over_the_bulk's": 2.43, "over_the_bare_film's": 0.801, "quanta_with_the_chemical_potential_shifted_by_eV": {"-0.2": 7.29, "-0.1": 7.59, "+0.1": 6.42, "+0.2": 6.16}, "conductivity_over_the_bulk's_if_all_states_had_one_lifetime": 2.07}, "[1-10]": {"in_quanta_of_2e2_over_h_per_nm_of_width": 3.39, "per_area_of_the_cross_section_per_fOhm_m2": 0.409, "the_bulk's_per_fOhm_m2": 0.321, "over_the_bulk's": 1.27, "over_the_bare_film's": 0.492, "quanta_with_the_chemical_potential_shifted_by_eV": {"-0.2": 3.68, "-0.1": 3.7, "+0.1": 3.05, "+0.2": 2.88}, "conductivity_over_the_bulk's_if_all_states_had_one_lifetime": 0.566}}, "density_of_states_at_the_chemical_potential_per_eV_and_atom_of_the_conductor": 0.506, "the_bulk's_density_of_states": 0.21, "mean_of_the_two_faces'_work_functions_eV": 5.04, "adsorption_energy_eV_per_atom": -1.36}, "PBEsol+SOC": {"lengths_scaled_by": 0.9989, "ballistic_conductance_along": {"[001]": {"in_quanta_of_2e2_over_h_per_nm_of_width": 6.91, "per_area_of_the_cross_section_per_fOhm_m2": 0.844, "the_bulk's_per_fOhm_m2": 0.326, "over_the_bulk's": 2.59, "over_the_bare_film's": 0.807, "quanta_with_the_chemical_potential_shifted_by_eV": {"-0.2": 6.96, "-0.1": 7.22, "+0.1": 6.48, "+0.2": 6.2}, "conductivity_over_the_bulk's_if_all_states_had_one_lifetime": 2.18}, "[1-10]": {"in_quanta_of_2e2_over_h_per_nm_of_width": 3.24, "per_area_of_the_cross_section_per_fOhm_m2": 0.396, "the_bulk's_per_fOhm_m2": 0.307, "over_the_bulk's": 1.29, "over_the_bare_film's": 0.658, "quanta_with_the_chemical_potential_shifted_by_eV": {"-0.2": 3.76, "-0.1": 3.61, "+0.1": 3.06, "+0.2": 2.93}, "conductivity_over_the_bulk's_if_all_states_had_one_lifetime": 0.664}}, "density_of_states_at_the_chemical_potential_per_eV_and_atom_of_the_conductor": 0.482, "the_bulk's_density_of_states": 0.198}}, "agreement_on_the_conductance_per_area": {"[001]": {"range_across_methods_as_percent_of_their_mean": 4, "it_is": "above the bulk's in every method"}, "[1-10]": {"range_across_methods_as_percent_of_their_mean": 10, "it_is": "above the bulk's in every method"}}, "inside_the_film": {"about": "In r²SCAN. The shares of the conductance along [001] weigh each state by its projections on the atoms' spheres, which favour d orbitals.", "layers": 3, "spacings_of_the_top_layers_in_the_bulk_and_here_A": [[2.117, 2.131], [2.117, 2.103]], "the_cover": {"atoms_per_nm2": 7.9, "height_over_the_conductor's_highest_atom_A": 1.79, "bonds_within_1.25_times_its_shortest_A": {"Ir": [2.47], "Al": [2.49, 2.49]}, "percent_of_the_conductance": 3.3}, "percent_of_the_conductance_by_layer_from_the_top": [["AlIr", 27.4], ["AlIr", 29.2], ["AlIr", 40.1]]}, "structure_in_r²SCAN": {"repeat_A": [[2.994, 0.0, 0.0], [0.0, 4.2342, 0.0]], "currents'_directions": {"[001]": [1.0, 0.0, 0.0], "[1-10]": [0.0, 1.0, 0.0]}, "atoms_A": [["Al", 1.679, 2.175, 7.414], ["Ir", 0.182, 0.079, 7.506], ["Al", 1.679, 0.008, 9.527], ["Ir", 0.182, 2.133, 9.599], ["Al", 1.679, 2.031, 11.842], ["Ir", 0.182, -0.146, 11.545], ["Cl", 0.182, 1.179, 13.635]]}, "notes_on_the_results": {"doubts": ["Cl atoms this close in their rows probably repel one another, so they bind more weakly than in a sparser cover, and their overlap may be much of the change in conductance."]}, "run_times": ["r²SCAN relaxation of a bulk crystal, in VASP, 2 runs (2 atoms): 14 to 30 s each on 16 vCPUs (AMD EPYC, Intel Xeon).", "r²SCAN bands of a bulk crystal, in VASP (2 atoms): 259 s on 16 vCPUs (AMD EPYC).", "PBEsol relaxation of a bulk crystal, in VASP, 2 runs (2 atoms): 6 to 9 s each on 16 vCPUs (AMD EPYC, Intel Xeon).", "PBEsol bands of a bulk crystal, in VASP (2 atoms): 107 s on 16 vCPUs (AMD EPYC).", "RPBE relaxation of a bulk crystal, in VASP, 2 runs (2 atoms): 5 to 11 s each on 16 vCPUs (Intel Xeon).", "RPBE bands of a bulk crystal, in VASP (2 atoms): 81 s on 16 vCPUs (AMD EPYC).", "PBEsol bands with spin–orbit coupling of a bulk crystal, in VASP (2 atoms): 202 s on 16 vCPUs (Intel Xeon).", "PBEsol relaxation of a film, in VASP, 9 runs (6 to 7 atoms): 29 to 782 s each on 16 vCPUs (AMD EPYC, Intel Xeon).", "r²SCAN relaxation of a film, in VASP, 2 runs (6 to 7 atoms): 162 to 218 s each on 16 vCPUs (AMD EPYC).", "r²SCAN single point of a film, in VASP, 5 runs (6 to 7 atoms): 125 to 377 s each on 16 vCPUs (AMD EPYC, Intel Xeon).", "r²SCAN bands of a film, in VASP, 2 runs (6 to 7 atoms): 2,701 to 3,247 s each on 16 vCPUs (Intel Xeon).", "r²SCAN single point of a bulk crystal, in VASP (2 atoms): 103 s on 16 vCPUs (AMD EPYC).", "PBEsol bands of a film, in VASP, 2 runs (6 to 7 atoms): 1,401 to 1,416 s each on 16 vCPUs (AMD EPYC).", "PBEsol single point of a bulk crystal, in VASP (2 atoms): 40 s on 16 vCPUs (AMD EPYC).", "RPBE bands of a film, in VASP, 2 runs (6 to 7 atoms): 735 to 1,311 s each on 16 vCPUs (Intel Xeon).", "RPBE single point of a bulk crystal, in VASP (2 atoms): 69 s on 16 vCPUs (AMD EPYC).", "PBEsol bands with spin–orbit coupling of a film, in VASP, 2 runs (6 to 7 atoms): 4,623 to 5,325 s each on 16 vCPUs (AMD EPYC).", "PBEsol relaxation of a film, in VASP, which ended unfinished, 2 runs (7 atoms): 612 to 704 s each on 16 vCPUs (AMD EPYC, Intel Xeon).", "r²SCAN relaxation of a molecule, in VASP, 2 runs (2 atoms): 20 to 36 s each on 16 vCPUs (Intel Xeon).", "r²SCAN single point of a molecule, in VASP (2 atoms): 18 s on 16 vCPUs (AMD EPYC).", "PBEsol single point of a film, in VASP (6 atoms): 87 s on 16 vCPUs (Intel Xeon).", "PBEsol relaxation of a molecule, in VASP, 2 runs (2 atoms): 10 to 11 s each on 16 vCPUs (Intel Xeon).", "PBEsol single point of a molecule, in VASP (2 atoms): 6 s on 16 vCPUs (Intel Xeon).", "RPBE single point of a film, in VASP (6 atoms): 75 s on 16 vCPUs (AMD EPYC).", "RPBE relaxation of a molecule, in VASP, 2 runs (2 atoms): 8 to 14 s each on 16 vCPUs (AMD EPYC).", "RPBE single point of a molecule, in VASP (2 atoms): 9 s on 16 vCPUs (AMD EPYC)."]}